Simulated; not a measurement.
{"material": "amorphous Si₈₉B₁₁ oxynitride with 72% N", "family": "silicate glasses and oxynitrides", "design": {"base": "Si", "second": "B", "second_percent": 11, "third": null, "third_percent": 0, "fourth": null, "fourth_percent": 0, "nitrogen": 72}, "nominal_atomic_percent": {"B": 4.53, "N": 42.37, "O": 16.48, "Si": 36.62}, "method": "The learned potential PET-MAD-S 1.6 cooled 6 melts of about 102 atoms (starting temperature 3800 to 4300 K) at 100 to 120 K/ps, with its pressure corrected to DFT's, to 45% of their starting temperature, and then to 300 K in a few ps. r²SCAN+rVV10 then relaxed each glass's atoms and volume at 0 K. Springs kept the hot anions from pairing. So fast a quench leaves more disorder than a real glass has, and the composition may really crystallise or unmix. VASP then calculated the cells in r²SCAN+rVV10 at one k-point, without spin. A cell counts as relaxed if no force is over 0.15 eV/Å. A learned potential proposes how the ions follow a strain or a field, and directions in which it slides are pinned. That can leave one cell's modulus a fifth too high. The moduli are Voigt's averages, an upper bound. Neighbours are counted within 1.32 times the cation's usual distance to its three nearest anions, and their means are over the cations. The mean bond length averages each kind of bond's median. The formation energy is from the elements' crystals and molecules, whose runs had their own cutoff and k-meshes, with no correction. The electrons' responses are plain r²SCAN's. The spectrum is of independent electrons on a finer mesh, with the empty bands raised by HSE06's shift. Tauc's line is fitted where α is 30,000 to 200,000 per cm, and no gap is given where it ends well below the cells' lowest transitions. The index is at 633 nm, from ε∞ in a finite field, with that spectrum's dispersion.", "check_against_measurements": {"summary": "Against measurements on dense films and bulk glasses of oxides and oxynitrides, this method's mean error, and its root-mean-square error in a change, were: density 1% low and 5% (45 cases); Young's modulus 18% low and 21% (29 cases); index 1% high and 3% (34 cases); dielectric constant κ 3% low and 37% (76 cases); Tauc gap 13% low and 23% (31 cases, and 1 with no value). Over amorphous materials of all sorts, they were 1% high and 2% for 50 bond lengths, and 1% high and 13% for 53 coordination numbers. No formation energy or thermal conductivity was compared.", "properties": {"density": {"bar": "met", "least_change_taken_as_resolved": "12%"}, "Young's modulus": {"bar": "missed, with an error in a change of 21% (23% among films), against a bar of 11% and 64% for predicting no change", "least_change_taken_as_resolved": "26%"}, "refractive index": {"bar": "missed, with an error in a change of 4.1% among films, against a bar of 3.5% and 19% for predicting no change", "least_change_taken_as_resolved": "7%"}, "dielectric constant κ": {"bar": "missed, with an error in a change of 37% (45% among films), against a bar of 15% and 90% for predicting no change", "least_change_taken_as_resolved": "45%"}, "Tauc gap": {"bar": "missed, with an error in a change of 23%, against a bar of 9% and 39% for predicting no change", "least_change_taken_as_resolved": "26%"}, "mean bond length": {"bar": "missed, with an error in a change of 2.7% among films, against a bar of 2% and 22% for predicting no change", "least_change_taken_as_resolved": "4%"}, "mean coordination number": {"bar": "missed, with an error in a change of 13% (15% among films), against a bar of 10% and 69% for predicting no change", "least_change_taken_as_resolved": "17%"}}}, "density_g_per_cm3": {"mean": 2.905, "standard_error": 0.014, "cells": 6}, "youngs_modulus_gpa": {"mean": 207.55, "standard_error": 5.324, "cells": 6}, "refractive_index": {"mean": 1.916, "standard_error": 0.003, "cells": 4}, "static_dielectric_constant": {"mean": 7.6, "standard_error": 0.041, "cells": 4}, "tauc_gap_ev": {"mean": 4.546, "standard_error": 0.051, "cells": 4}, "mean_coordination": {"mean": 3.928, "standard_error": 0.006, "cells": 6}, "mean_bond_length_angstrom": {"mean": 1.697, "standard_error": 0.002, "cells": 6}, "formation_energy_ev_per_atom": {"mean": -1.489, "standard_error": 0.015, "cells": 6}, "reuss_lower_bound_on_youngs_modulus_gpa": 197.116, "neighbours": {"B": {"N": {"number": 2.607, "median_distance_angstrom": 1.463}, "O": {"number": 0.429, "median_distance_angstrom": 1.396}}, "N": {"B": {"number": 0.283, "median_distance_angstrom": 1.463}, "Si": {"number": 2.733, "median_distance_angstrom": 1.744}}, "O": {"B": {"number": 0.119, "median_distance_angstrom": 1.396}, "Si": {"number": 1.941, "median_distance_angstrom": 1.633}}, "Si": {"N": {"number": 3.161, "median_distance_angstrom": 1.744}, "O": {"number": 0.879, "median_distance_angstrom": 1.633}}}, "spectrum": {"note": "Near and below the gap it includes the defect states that so fast a quench leaves.", "photon_energy_ev": [3.5, 4.0, 4.5, 5.0, 5.5, 6.0, 6.5, 7.0, 7.5], "epsilon_2": [0.001, 0.016, 0.066, 0.168, 0.341, 0.536, 0.904, 1.384, 1.88]}, "notes_on_the_results": {"remarks": ["HSE06's highest filled and lowest empty levels at Γ, which may be a defect's, lie 3.51, 4.05, 4.04, 4.23 eV apart in the cells. It puts the six levels on each side of the gap 0.93 eV further apart, on average, than r²SCAN does.", "Tauc's line is fitted to the cells' mean r²SCAN spectrum of independent electrons, raised by that much, where α is 30,000 to 200,000 cm⁻¹. α first reaches 10,000 cm⁻¹ at 4.60 eV and 100,000 cm⁻¹ at 6.25 eV.", "The cells' own indices are 1.908, 1.913, 1.924, 1.920, and those cells' mean density is 2.916 g/cm³."]}, "run_times": ["melt and quench on the learned potential PET-MAD-S 1.6 (with VASP's single points, to correct its pressure), 6 runs (100 to 104 atoms): 3,105 to 5,022 s each on 4 vCPUs (AMD EPYC).", "r²SCAN+rVV10 relaxation in VASP, 6 runs (100 to 104 atoms): 158 to 991 s each on 16 vCPUs (AMD EPYC, Intel Xeon).", "r²SCAN response to a field in VASP, 4 runs (100 to 104 atoms): 593 to 743 s each on 16 vCPUs (AMD EPYC, Intel Xeon).", "r²SCAN+rVV10 force constants in VASP, 4 runs (100 to 104 atoms): 386 to 698 s each on 16 vCPUs (AMD EPYC, Intel Xeon).", "r²SCAN+rVV10 elastic constants in VASP, 6 runs (100 to 104 atoms): 490 to 3,667 s each on 16 vCPUs (AMD EPYC, Intel Xeon).", "HSE06 levels in VASP, 4 runs (100 to 104 atoms): 64 to 141 s each on 16 vCPUs (AMD EPYC, Intel Xeon).", "r²SCAN optical spectrum in VASP, 4 runs (100 to 104 atoms): 410 to 763 s each on 16 vCPUs (AMD EPYC)."]}